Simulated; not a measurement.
{"formula": "Pd14AuAl", "space_group": "Amm2", "property": "Bader charges", "method": {"name": "r²SCAN, with Bader's analysis of the density", "program": "our DFT code", "known_error": "In our tests on over 100 crystals, our DFT code's and VASP's mean charges of an element differed by 0.01 e in the median, and by about 0.3 e at most, in perchlorates, where our DFT code's match a calculation with all the electrons."}, "notes": ["Sites are numbered by element in the order of the structure's list, and are given only where an element's atoms differ by 0.05 e or more.", "A Bader charge is not an oxidation state: in a salt it's usually smaller, and in an alloy it also counts how the atoms share the space.", "Our own script averages the atoms' charges, and gives any maximum of the density on a bond between two like atoms of a non-metal or metalloid to those atoms.", "Electrons between the atoms, as in an electride, count as an atom's unless the density has a maximum there.", "The values leave out spin–orbit coupling."], "caution": "The crystal's structure or ground state is in some doubt; see the notes after the results.", "values": {"mean_charges_e": {"Pd": -0.1, "Au": -0.43, "Al": 1.8}, "charges_of_unlike_sites_e": {"Pd1": -0.02, "Pd2": -0.01, "Pd3": 0.0, "Pd4": -0.17, "Pd5": -0.01, "Pd6": -0.23, "Pd7": -0.13}, "mean_basin_volumes_Å3": {"Pd": 15.4, "Au": 17.9, "Al": 7.1}}, "structure": {"cell": {"a": 9.065, "b": 5.541, "c": 9.566}, "sites": [["Pd", "2a", 0, 0, 0], ["Pd", "2a", 0, 0, 0.4997], ["Pd", "4c", 0.2467, 0, 0.6661], ["Pd", "4c", 0.255, 0, 0.1687], ["Pd", "4d", 0, 0.2489, 0.2502], ["Pd", "4e", 0.5, 0.2479, 0.583], ["Pd", "8f", 0.2532, 0.2462, 0.4162], ["Au", "2b", 0.5, 0, 0.8317], ["Al", "2b", 0.5, 0, 0.3334]], "relaxed_in": "r²SCAN", "starting_structure": "a calculated one from the Alexandria database"}, "ground_state": {"method": "r²SCAN", "program": "our DFT code", "energy_above_hull_meV_per_atom": 37, "magnetic_order": "ferromagnetic", "kind_of_order_is_decided_in_this_method": false}, "notes_on_the_results": {"notes": ["The remaining notes are on the crystal's structure and ground state.", "The magnetic order is undecided, since the lowest states are too close to rank with confidence. DFT often gives a metal weak moments that the real one lacks, so this one's may not be real."]}, "run_times": {"this_property": ["Our DFT code, r²SCAN single point with Bader charges (16 atoms, 960 k-points, spin-polarised): 6.5 min on 16 vCPUs (Intel Xeon)."]}}